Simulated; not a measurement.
{"stack_from_the_bottom_up": "Mo(110) | 3 atomic planes of Ta-terminated rock-salt TaN(111) | NiAl(110)", "subject": "The electrical resistance and the adhesion of a thin crystalline layer between two conductors, as at the floor of a via in a chip's wiring.", "series": ["Mo(110) | 3 atomic planes of Ta-terminated rock-salt TaN(111) | another conductor (what changes is that conductor, and with it the match of the lattices)", "NiAl(110) | 3 atomic planes of Ta-terminated rock-salt TaN(111) | another conductor (what changes is that conductor, and with it the match of the lattices)"], "method": {"structure": "Plane-wave PAW r²SCAN in our DFT code, at 0 K, with a smooth cutoff centred on 510 eV and no spin–orbit coupling. The slab has 85 atoms and 44 Å², with vacuum beyond it and a dipole correction. Its crystals share one plane lattice, at which each bulk was relaxed along the normal. Each lead's outer planes keep that bulk's spacing, and the upper ones move as one block. The rest was relaxed with 20 k-points in the plane and 0.2 eV of Gaussian smearing, without spin.", "search": "The learned potentials PET-MAD-XS and PET-MAD proposed forms, in 405 relaxations and short anneals. Those varied each crystal's translation and twin, and the number of each lead's atoms at its face (by whole formula units), which come from or go to its bulk. 2 of 2 independent searches ended within 0.01 J/m² of PET-MAD's lowest. r²SCAN relaxed 4 forms, and the lowest that kept both leads' crystals whole is given. The faces, their terminations and orientation, and the repeat were chosen, and not searched. The interfaces were kept sharp, so mixing and reaction weren't tried. A separate search, which let N move, follows the structure.", "resistance": "Landauer transmission at zero bias between two semi-infinite perfect crystals, from plane-wave PAW DFT in our DFT code, in r²SCAN, PBEsol and LAK (the meta-GGA of Lebeda, Aschebrock and Kümmel), all on one structure. The junction's potential comes from a slab of 155 atoms, with about 15 Å or more of each crystal, k-points that span 38 Å or more, a Gaussian smearing of 0.1 eV and no search for lower electronic states. Each crystal's potential comes from a bulk run of its own. The plane waves fade out smoothly around 510 eV in r²SCAN, 480 eV in PBEsol and 570 eV in LAK. The conductance per area, G, is averaged over the electrons' energies at 300 K, with the atoms at rest, and is summed over 110 inequivalent k-points in r²SCAN, on a fixed mesh of 18×12. With G₁ and G₂ the perfect crystals' ballistic conductances, the specific resistance is 1/G − (1/G₁ + 1/G₂)/2, a formula that takes the arriving electrons' directions to be randomised. 1 fΩ m² is 10⁻¹⁵ Ω m².", "adhesion": "The work of adhesion parts two materials. A bare lead is left with a perfect, pure face, for which any atoms come from or go to its bulk, and a film stays on its other side. Each half keeps the stack's plane lattice, and was shaken and relaxed by r²SCAN, with no search for reconstructions. The energies are single points with 38 k-points and 0.15 eV of smearing, extrapolated to none, each with a search for lower electronic states, which tries other magnetic orders in r²SCAN only. PBEsol and RPBE use r²SCAN's structures, scaled evenly to their own mean volume of the two leads."}, "checks_and_errors": {"resistance": "This method missed its lab check. On sharp joins of 27 pairs of elemental metals, the main method differed from the resistances measured in cold, mostly sputtered multilayers by a factor of 1.8 on average, with 16 too high, and several off by over threefold. A magnet counted by a quarter of the sum of its two spins' resistances. Without the 4 pairs that mix most in those samples the mean factor was 1.6. Where two pairs' measurements differ by over 75%, it ordered them rightly 83% of the time. Through a layer of h-BN it was many orders of magnitude under the one measurement, whose transferred sheet may not have been in clean contact. We found no usable measurement for a conducting liner, a residue or a compound's join. As a second code, SIESTA with TBtrans repeated 88 of our smaller junctions in PBEsol, on the same structures and by the same formula. Of those, 53 had a liner or residue, and 81 were drawn at random. It gave no result on 2 more. It hadn't finished 2 more. Our DFT code's whole resistance differed from SIESTA's by a median 1.9%, and by at most 17%.", "adhesion": "Works of adhesion missed our lab check, on 12 similar pairs, nearly all with Cu. Clean cells at 0 K differed from the measurements, most of which were made hot, by 99% of their size on average (10 too high).", "our_tests_of_these_stacks": "In 12 stacks, longer leads with refined k-points moved the resistance by under 4%, but by 9% through graphene. In eight, denser k-points moved the work by under 1%. Relaxing 4 Å more of each lead moved the work by up to 3%, and the resistance by up to 4% in six joins and by 5, 9 and 21% through three crystalline films. In 11 such stacks drawn at random, a search of twice the effort from another seed found a form over 0.01 J/m² lower once, by 0.08 J/m². The match matters more: Mo(001) | TiN(001) | Mo(001) had about three times the resistance and twice the adhesion with Mo[100] along TiN[110], atom for atom, as with their cube axes aligned, at 8:9 cells. ", "limits": "The film has no vacancies or grain boundaries, and its atoms are at rest, so it lacks a real film's own resistivity, and its resistance needn't rise with its thickness. A real liner is often amorphous, off its formula or oxidised. A small repeat has no widely spaced misfit dislocations, and fixes the crystals' orientation and strain. The given work keeps TaN's Ta face ideal, both in the stack and bare, though the bare face is only a local minimum. "}, "layers_in_r²SCAN": {"lower Mo": {"crystal": "bcc", "surface_cells": 6, "principal_strains_in_the_plane_percent": [2.6, 2.3], "strain_along_the_normal_percent": -2.1}, "TaN": {"crystal": "rock salt", "surface_cells": 5, "principal_strains_in_the_plane_percent": [3.6, 1.9], "height_from_its_lowest_atom_to_its_highest_A": 2.71, "mean_and_largest_distance_of_an_atom_from_its_crystal's_site_A": [0.13, 0.21], "least_angle_between_its_closest_rows_of_metal_atoms_and_those_of_the_crystal_below_deg": 19}, "upper NiAl": {"crystal": "CsCl type", "surface_cells": 4, "principal_strains_in_the_plane_percent": [-2.2, -2.6], "strain_along_the_normal_percent": 1.5, "least_angle_between_its_closest_rows_of_metal_atoms_and_those_of_the_crystal_below_deg": 25}, "atoms_added_to_the_lower_and_the_upper_lead's_perfect_face": [0, 0]}, "resistance": {"by_method": {"r²SCAN": {"specific_resistance_fOhm_m2": 2.08, "conductance_per_fOhm_m2": 0.3339, "perfect_crystal's_ballistic_conductance_per_fOhm_m2": {"lower Mo": 1.12, "upper NiAl": 1.06}, "percent_of_channels_reflected": {"lower Mo": 70.1, "upper NiAl": 68.5}, "percent_that_must_reflect_for_want_of_a_channel_at_the_same_wavevector_of_this_cell": {"lower Mo": 14.0, "upper NiAl": 10.0}, "change_in_the_resistance_on_every_other_k_point_percent": -0.6}, "PBEsol": {"specific_resistance_fOhm_m2": 2.0, "conductance_per_fOhm_m2": 0.3446, "perfect_crystal's_ballistic_conductance_per_fOhm_m2": {"lower Mo": 1.16, "upper NiAl": 1.06}, "percent_of_channels_reflected": {"lower Mo": 70.3, "upper NiAl": 67.6}, "percent_that_must_reflect_for_want_of_a_channel_at_the_same_wavevector_of_this_cell": {"lower Mo": 16.0, "upper NiAl": 8.0}, "change_in_the_resistance_on_every_other_k_point_percent": -1.1}, "LAK": {"specific_resistance_fOhm_m2": 2.18, "conductance_per_fOhm_m2": 0.3213, "perfect_crystal's_ballistic_conductance_per_fOhm_m2": {"lower Mo": 1.08, "upper NiAl": 1.06}, "percent_of_channels_reflected": {"lower Mo": 70.3, "upper NiAl": 69.6}, "percent_that_must_reflect_for_want_of_a_channel_at_the_same_wavevector_of_this_cell": {"lower Mo": 14.0, "upper NiAl": 12.0}, "change_in_the_resistance_on_every_other_k_point_percent": -0.1}}, "range_across_methods_as_percent_of_their_mean": 8.4, "what_it_adds_to_a_via_of_10_by_10_nm_in_r²SCAN_ohm": 20.8}, "adhesion": {"lower Mo | TaN": {"work_of_adhesion_J_m2": {"r²SCAN": 5.06, "PBEsol": 5.18, "RPBE": 4.39}, "work_functions_of_the_parted_faces_in_r²SCAN_eV": {"lower half": 4.41, "upper half": 4.93}}, "TaN | upper NiAl": {"work_of_adhesion_J_m2": {"r²SCAN": 4.0, "PBEsol": 4.1, "RPBE": 3.39}, "work_functions_of_the_parted_faces_in_r²SCAN_eV": {"lower half": 4.91, "upper half": 4.8}}}, "with_copper_for_comparison": {"Cu(111) | 3 atomic planes of Ta-terminated rock-salt TaN(111) | Cu(111)": {"specific_resistance_fOhm_m2": {"r²SCAN": 0.995, "PBEsol": 1.0, "LAK": 0.983}, "work_of_adhesion_J_m2": {"r²SCAN": 4.01, "PBEsol": 4.2, "RPBE": 3.21}, "notes": ["These values are for the TaN's ideal Ta face. The lowest form that we found with N moved out from beneath such a face (1 N at the lower face, where each plane has 9 sites) is 0.08 J/m² higher in r²SCAN (2% of that interface's work)."]}}, "bonds_and_charges_in_r²SCAN": {"lower Mo | TaN": {"spacing_of_the_two_first_layers_A": 2.37, "their_ranges_of_heights_A": [0.06, 0.16], "pairs_of_the_two_materials": {"Mo-N": {"shortest_A": 3.67}, "Mo-Ta": {"shortest_A": 2.61, "within_3.48_A": {"per_nm2": 36.2, "mean_A": 3.0}}}, "atoms_at_the_interface": {"lower Mo": {"Mo": {"atoms": 6}}, "TaN": {"Ta": {"atoms": 5}}}}, "TaN | upper NiAl": {"spacing_of_the_two_first_layers_A": 2.3, "their_ranges_of_heights_A": [0.33, 0.51], "pairs_of_the_two_materials": {"N-Al": {"shortest_A": 3.53}, "N-Ni": {"shortest_A": 3.46}, "Ta-Al": {"shortest_A": 2.75, "within_3.19_A": {"per_nm2": 27.2, "mean_A": 2.92}}, "Ta-Ni": {"shortest_A": 2.47, "within_3.3_A": {"per_nm2": 15.8, "mean_A": 2.78}}}, "atoms_at_the_interface": {"TaN": {"Ta": {"atoms": 5}}, "upper NiAl": {"Ni": {"atoms": 4}, "Al": {"atoms": 4}}}}, "the leads' deeper relaxed planes": {"lower Mo": {"Mo": {"atoms": 12}}, "upper NiAl": {"Ni": {"atoms": 8}, "Al": {"atoms": 8}}}}, "notes": ["These values are for the TaN's ideal Ta face. The lowest form that we found with N moved out from beneath such a face (1 N at the lower face, where each plane has 5 sites) is 0.08 J/m² lower in r²SCAN (1.6% of that interface's work). Its resistance in fΩ m² is 2.18 in r²SCAN, 2.06 in PBEsol and 2.31 in LAK. Parting that form where it has such N takes 4.58 J/m² in r²SCAN, counted to bare TaN that keeps the moved N, and not to the ideal bare face, which mostly lies higher."], "structure": {"about": "The relaxed slab. Its first 12 atoms and its next 16 are perfect crystal, which the lower and the upper lead continue.", "cell_A": [[5.5803, 0.0, 0.0], [-2.7902, 7.9179, 0.0], [0.0, 0.0, 37.0]], "atoms_A": [["Mo", -1.86, 5.279, 8.68], ["Mo", 0.0, 0.0, 8.68], ["Mo", -0.93, 2.639, 8.68], ["Mo", 0.93, 5.279, 8.68], ["Mo", 2.79, 0.0, 8.68], ["Mo", 1.86, 2.639, 8.68], ["Mo", -0.93, 6.598, 6.5], ["Mo", 0.93, 1.32, 6.5], ["Mo", 0.0, 3.959, 6.5], ["Mo", 1.86, 6.598, 6.5], ["Mo", 3.72, 1.32, 6.5], ["Mo", 2.79, 3.959, 6.5], ["Ni", 3.853, 0.512, 28.476], ["Ni", 3.853, 4.471, 28.476], ["Ni", 1.063, 0.512, 28.476], ["Ni", 1.063, 4.471, 28.476], ["Al", -0.332, 2.491, 28.476], ["Al", -0.332, 6.45, 28.476], ["Al", 2.458, 2.491, 28.476], ["Al", 2.458, 6.45, 28.476], ["Ni", 3.853, 2.491, 30.532], ["Ni", -1.727, 6.45, 30.532], ["Ni", 1.063, 2.491, 30.532], ["Ni", 1.063, 6.45, 30.532], ["Al", -0.332, 4.471, 30.532], ["Al", 2.458, 0.512, 30.532], ["Al", 2.458, 4.471, 30.532], ["Al", 5.248, 0.512, 30.532], ["Mo", 0.996, 1.347, 15.249], ["Mo", -0.019, 4.056, 15.193], ["Mo", -0.996, 6.572, 15.251], ["Mo", 3.81, 1.29, 15.224], ["Mo", 2.724, 3.863, 15.199], ["Mo", 1.868, 6.617, 15.219], ["Mo", 1.859, 2.631, 13.052], ["Mo", 0.923, 5.291, 13.048], ["Mo", 2.787, 0.001, 13.039], ["Mo", -0.912, 2.631, 13.04], ["Mo", 3.702, 5.292, 13.035], ["Mo", -2.773, 7.909, 13.047], ["Mo", 2.79, 3.959, 10.869], ["Mo", 1.859, 6.6, 10.866], ["Mo", 3.723, 1.315, 10.877], ["Mo", -0.001, 3.961, 10.874], ["Mo", -0.929, 6.601, 10.868], ["Mo", 0.934, 1.322, 10.865], ["Ta", 0.161, 0.053, 17.506], ["Ta", 0.228, 6.372, 17.635], ["Ta", 3.117, 4.989, 17.519], ["Ta", 0.346, 3.116, 17.625], ["Ta", 2.904, 1.666, 17.667], ["N", 2.218, 6.396, 18.897], ["N", -0.727, 4.828, 18.754], ["N", 2.202, 3.341, 18.792], ["N", 4.837, 1.662, 18.787], ["N", -0.758, 7.889, 18.724], ["Ta", 3.951, 0.05, 19.892], ["Ta", -1.573, 6.418, 20.212], ["Ta", 1.178, 4.807, 19.884], ["Ta", 3.983, 3.309, 19.968], ["Ta", 1.143, 1.561, 19.918], ["Ni", 1.048, 2.636, 22.178], ["Ni", 1.091, 6.44, 22.169], ["Ni", 3.832, 2.355, 22.245], ["Ni", -1.732, 6.453, 22.676], ["Al", 2.566, 4.501, 22.234], ["Al", 5.347, 0.479, 22.218], ["Al", -0.388, 4.523, 22.253], ["Al", 2.405, 0.455, 22.227], ["Ni", 1.067, 4.452, 24.263], ["Ni", 3.856, 0.535, 24.265], ["Ni", 3.852, 4.485, 24.402], ["Ni", 1.061, 0.498, 24.389], ["Al", 2.399, 6.451, 24.449], ["Al", -0.33, 2.494, 24.29], ["Al", -0.272, 6.451, 24.441], ["Al", 2.448, 2.49, 24.293], ["Ni", 1.063, 6.454, 26.476], ["Ni", 3.855, 2.521, 26.377], ["Ni", -1.725, 6.45, 26.47], ["Ni", 1.064, 2.461, 26.374], ["Al", 5.235, 0.523, 26.412], ["Al", -0.315, 4.461, 26.413], ["Al", 2.473, 0.523, 26.411], ["Al", 2.443, 4.461, 26.414]]}, "forms_with_N_moved_into_an_interface": {"method": "A separate search moved N from the plane just beneath either Ta face into the interface, and left vacancies. An N counts as moved if it ends beyond the outer Ta plane's mean height. In 270 relaxations, the learned potentials PET-MAD-XS and PET-MAD varied how many moved, their places and the crystals' translation. r²SCAN relaxed their lowest form for 2 counts of moved N. The share between the two faces is the potentials' choice, and an energy covers both. N wasn't taken from deeper planes or dissolved in a neighbour, so a lower form may well exist, and no barrier was calculated. The single points, transmissions and partings are made as for the given form, and the last two only where this one is lower.", "r²SCAN_energy_over_the_lowest_ideal_form_on_the_relaxations'_k_points_J_m2": {"1 N at the lower face and 0 at the upper": -0.08, "2 N at the lower face and 0 at the upper": 0.05}, "the_lowest": {"form": "At lower Mo | TaN, 1 N, for a plane's 5, lies 1.1 Å beyond the mean height of the TaN's outer Ta plane, and 2.1 Å from the nearest atom (Mo) of the other material.", "single_point_energy_over_the_given_form_J_m2": {"r²SCAN": -0.08, "PBEsol": -0.04, "RPBE": -0.05}, "specific_resistance_fOhm_m2": {"r²SCAN": 2.18, "PBEsol": 2.06, "LAK": 2.31}, "work_of_adhesion_with_the_moved_N_left_on_the_TaN_J_m2": {"lower Mo | TaN": {"r²SCAN": 4.58, "PBEsol": 4.78, "RPBE": 3.88}}, "notes": ["Its work is counted to a bare face that keeps that N, whereas the given form's is counted to the ideal one. So it can be the smaller though this stack is lower, and a cut that takes the N from the TaN wasn't tried.", "The TaN's distortion and the other material's face can change too, so the changes in energy and resistance needn't be the moved N's alone."], "structure": {"about": "The relaxed slab. Its first 12 atoms and its next 16 are perfect crystal, which the lower and the upper lead continue.", "cell_A": [[5.5803, 0.0, 0.0], [-2.7902, 7.9179, 0.0], [0.0, 0.0, 37.0]], "atoms_A": [["Mo", -1.86, 5.279, 8.68], ["Mo", 0.0, 0.0, 8.68], ["Mo", -0.93, 2.639, 8.68], ["Mo", 0.93, 5.279, 8.68], ["Mo", 2.79, 0.0, 8.68], ["Mo", 1.86, 2.639, 8.68], ["Mo", -0.93, 6.598, 6.5], ["Mo", 0.93, 1.32, 6.5], ["Mo", 0.0, 3.959, 6.5], ["Mo", 1.86, 6.598, 6.5], ["Mo", 3.72, 1.32, 6.5], ["Mo", 2.79, 3.959, 6.5], ["Ni", 0.534, 5.228, 28.52], ["Ni", 3.324, 1.269, 28.52], ["Ni", 3.324, 5.228, 28.52], ["Ni", 0.534, 1.269, 28.52], ["Al", 1.929, 7.208, 28.52], ["Al", -0.861, 3.249, 28.52], ["Al", -0.861, 7.208, 28.52], ["Al", 1.929, 3.249, 28.52], ["Ni", 0.534, 7.208, 30.576], ["Ni", 3.324, 3.249, 30.576], ["Ni", -2.256, 7.208, 30.576], ["Ni", 0.534, 3.249, 30.576], ["Al", 4.719, 1.269, 30.576], ["Al", -0.861, 5.228, 30.576], ["Al", 1.929, 1.269, 30.576], ["Al", 1.929, 5.228, 30.576], ["Mo", 0.929, 1.298, 15.256], ["Mo", 0.063, 3.886, 15.26], ["Mo", -1.039, 6.641, 15.254], ["Mo", 3.722, 1.341, 15.278], ["Mo", 2.952, 4.004, 15.133], ["Mo", 1.68, 6.578, 15.222], ["Mo", 1.873, 2.642, 13.053], ["Mo", 0.914, 5.281, 13.026], ["Mo", 2.769, 0.014, 13.061], ["Mo", -0.916, 2.615, 13.028], ["Mo", -1.85, 5.296, 13.054], ["Mo", 5.554, 0.008, 13.046], ["Mo", 2.79, 3.956, 10.864], ["Mo", 1.856, 6.609, 10.875], ["Mo", 3.718, 1.32, 10.869], ["Mo", 0.001, 3.956, 10.867], ["Mo", -0.931, 6.605, 10.868], ["Mo", 0.932, 1.312, 10.868], ["Ta", 2.638, 0.077, 17.56], ["Ta", 2.616, 6.341, 17.686], ["Ta", -0.163, 4.884, 17.701], ["Ta", 2.424, 3.218, 17.654], ["Ta", -0.287, 1.757, 17.652], ["N", -1.139, 6.48, 18.902], ["N", 1.623, 4.843, 16.559], ["N", 4.404, 3.278, 18.857], ["N", 1.567, 1.635, 18.8], ["N", 4.509, 0.086, 18.816], ["Ta", 0.711, 0.123, 20.026], ["Ta", 0.736, 6.345, 19.958], ["Ta", 3.431, 4.824, 19.95], ["Ta", 0.698, 3.27, 20.228], ["Ta", 3.431, 1.65, 19.947], ["Ni", -2.289, 7.075, 22.292], ["Ni", 0.521, 3.26, 22.705], ["Ni", 0.52, 7.361, 22.222], ["Ni", 3.361, 3.241, 22.214], ["Al", 1.88, 1.337, 22.3], ["Al", 1.881, 5.163, 22.277], ["Al", 4.832, 1.302, 22.279], ["Al", -0.759, 5.217, 22.274], ["Ni", 0.53, 1.281, 24.434], ["Ni", 0.533, 5.226, 24.439], ["Ni", 3.329, 1.263, 24.32], ["Ni", 3.33, 5.251, 24.321], ["Al", 1.981, 3.255, 24.476], ["Al", 1.917, 7.209, 24.34], ["Al", -0.914, 3.255, 24.492], ["Al", -0.858, 7.217, 24.335], ["Ni", 0.537, 3.25, 26.518], ["Ni", 0.535, 7.187, 26.423], ["Ni", 3.323, 3.257, 26.515], ["Ni", -2.254, 7.239, 26.423], ["Al", 1.943, 5.243, 26.456], ["Al", 4.707, 1.264, 26.459], ["Al", -0.872, 5.243, 26.457], ["Al", 1.944, 1.264, 26.455]]}}}, "run_times": ["r²SCAN relaxation of a bulk crystal, in our DFT code, 3 runs (1 to 2 atoms): 5 to 10 s each on 8 vCPUs (AMD EPYC).", "r²SCAN relaxation of the bulk crystals on their common plane lattice, in our DFT code (2 atoms): 91 s on 16 vCPUs (Intel Xeon).", "search for the stack's forms with the learned potentials PET-MAD-XS and PET-MAD, 2 runs (85 atoms): 272 to 476 s each on 16 vCPUs (AMD EPYC, Intel Xeon).", "r²SCAN relaxation of the stack, in our DFT code, 4 runs (83 to 85 atoms): 698 to 840 s each on 16 vCPUs (AMD EPYC, Intel Xeon).", "r²SCAN single point of a strained bulk crystal, in our DFT code (2 atoms): 33 s on 16 vCPUs (AMD EPYC).", "r²SCAN single point, in our DFT code, 7 runs (30 to 85 atoms): 398 to 5,126 s each on 16 vCPUs (AMD EPYC, Intel Xeon).", "r²SCAN relaxation of one of the parted halves, in our DFT code, 4 runs (30 to 55 atoms): 44 to 484 s each on 16 vCPUs (AMD EPYC, Intel Xeon).", "PBEsol relaxation of a bulk crystal, in our DFT code (1 atoms): 5 s on 8 vCPUs (AMD EPYC).", "PBEsol relaxation of a bulk crystal, in our DFT code (2 atoms): 7 s on 16 vCPUs (AMD EPYC).", "PBEsol single point, in our DFT code, 6 runs (30 to 85 atoms): 212 to 1,851 s each on 16 vCPUs (AMD EPYC, AMD EPYC 9755, Intel Xeon).", "RPBE relaxation of a bulk crystal, in our DFT code (1 atoms): 5 s on 8 vCPUs (AMD EPYC).", "RPBE relaxation of a bulk crystal, in our DFT code (2 atoms): 10 s on 16 vCPUs (AMD EPYC).", "RPBE single point, in our DFT code, 5 runs (30 to 55 atoms): 222 to 2,415 s each on 16 vCPUs (AMD EPYC, Intel Xeon).", "RPBE single point, in our DFT code, in which at least one calculation stopped for want of memory, 2 runs: 402 to 841 s each on 16 vCPUs (AMD EPYC, AMD EPYC 9755).", "RPBE single point, in our DFT code (85 atoms): 481 s on 32 vCPUs (AMD EPYC).", "PBEsol single point, in our DFT code, in which at least one calculation stopped for want of memory: 393 s on 16 vCPUs (AMD EPYC).", "PBEsol single point, in our DFT code (45 atoms): 21 s on one H100.", "r²SCAN transmission in our DFT code (155 atoms): 2,824 s on 32 vCPUs (Intel Xeon).", "PBEsol transmission in our DFT code (155 atoms): 1,184 s on 32 vCPUs (Intel Xeon).", "LAK transmission in our DFT code (155 atoms): 1,390 s on 32 vCPUs (Intel Xeon).", "search for forms with N moved into an interface with the learned potentials PET-MAD-XS and PET-MAD (85 atoms): 253 s on 16 vCPUs (Intel Xeon).", "r²SCAN relaxation of the stack, in our DFT code, 2 runs (85 atoms): 33 to 34 s each on one H100.", "RPBE single point, in our DFT code (85 atoms): 40 s on one H100.", "r²SCAN relaxation of one of the parted halves, in our DFT code (55 atoms): 18 s on one H100.", "r²SCAN transmission in our DFT code (155 atoms): 83 s on one H100.", "PBEsol transmission in our DFT code (155 atoms): 67 s on one H100.", "LAK transmission in our DFT code (155 atoms): 80 s on one H100."]}